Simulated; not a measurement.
{"formula": "BiMgVO5", "space_group": "P2_1/c", "property": "point defect", "of": {"defect": "Bi on Mg's site"}, "method": {"name": "r²SCAN supercell at one k-point, searched from several starting structures in PBEsol, corrected for its size, and set against HSE06's band edges", "program": "VASP 6.6.1, with our DFT code for the band edges and the permittivity, and pydefect 0.10.1 for the correction"}, "notes": ["Charges from +3 to −1 were calculated, in a supercell of 96 atoms whose images lie 10.4 Å apart. There, at one mean-value k-point, away from Γ, VASP relaxed 18 defect structures with PBEsol, and then, with r²SCAN, the best at each charge that the defect held. A relaxation stops, often at its first step in the second functional, once it is predicted to gain under 4 meV more in the first or 8 meV in the second, and that gain is counted. One that runs out of steps may have up to 50 meV left. The size correction (after Kumagai and Oba) uses a static permittivity of 9 to 22 by axis.", "The remaining notes are on the crystal's structure and ground state.", "With spin–orbit coupling a gap in r²SCAN is usually too narrow, so it needn't be nearer the real one than the gap without."], "caution": "Some of these results are doubtful; see the notes after them.", "structure": {"cell": {"a": 5.31, "b": 11.605, "c": 7.847, "beta": 113.03}, "sites": [["Bi", "4e", 0.0656, 0.0947, 0.1796], ["Mg", "4e", 0.4491, 0.079, 0.8236], ["V", "4e", 0.1897, 0.6492, 0.9732], ["O", "4e", 0.1493, 0.1729, 0.6311], ["O", "4e", 0.2373, 0.0261, 0.9837], ["O", "4e", 0.2569, 0.5731, 0.1741], ["O", "4e", 0.2958, 0.5699, 0.8261], ["O", "4e", 0.3261, 0.7145, 0.5155]], "relaxed_in": "r²SCAN", "starting_structure": "a calculated one from the Materials Project"}, "values": {"host_band_gap_eV": 4.4, "stable_charges": [1, 0], "further_charges_may_be_stable": true, "transition_levels": [{"charges": "+1/0", "above_valence_band_eV": 4.14, "below_conduction_band_eV": 0.26, "kind": "probably a shallow donor"}], "formation_energy_with_fermi_level_at_valence_band_top_eV": {"+1": -1.91, "0": 2.23}, "formation_energy_with_fermi_level_in_mid_gap_eV": 0.29, "growth_for_these_energies": {"favours_the_defect": "most", "chemical_potentials_from_elements_at_0_K_eV": {"Bi": 0.0, "Mg": -3.99}, "in_equilibrium_with": ["elemental Bi", "solid BiVO₄ from the Materials Project", "solid Bi₆V₃O₁₆ from the Materials Project"]}, "opposite_growth": {"chemical_potentials_from_elements_at_0_K_eV": {"Bi": -1.78, "Mg": -4.85}, "in_equilibrium_with": ["O₂ gas at 1000 K and 1 bar", "solid MgO from the Materials Project", "solid Mg₃V₂O₈ from the Materials Project"], "adds_to_formation_energy_eV": 0.92}, "unpaired_electrons": {"+1": 0, "0": 1}}, "ground_state": {"method": "r²SCAN", "program": "our DFT code", "energy_above_hull_meV_per_atom": 0, "magnetic_order": "none"}, "notes_on_the_results": {"notes": ["Aligned by the mean electrostatic potential, HSE06's valence-band top lies 0.50 eV below r²SCAN's, and its conduction-band bottom 0.45 eV above r²SCAN's, whose gap is 3.44 eV with the supercell's settings. These values leave out spin–orbit coupling, which narrows the ground state's gap by 0.11 eV. Unless it is said below, a deep level stays put while those edges move, so its depth changes by that edge's shift.", "At a charge of 0 the electron has a wide orbital made of the band's own states, so that electron's energy is counted from the conduction-band bottom, and moves with it from r²SCAN to HSE06.", "At a charge of +3, it has 6 O at 2.08 to 2.13 Å, where Mg had 6 O at 2.03 to 2.14 Å. At a charge of +1, it has 6 O at 2.24 to 2.39 Å, where Mg had 6 O at 2.03 to 2.14 Å. At a charge of 0, with one unpaired electron and 53% of the atoms' spin on three V, it has 6 O at 2.25 to 2.37 Å, where Mg had 6 O at 2.03 to 2.14 Å.", "The following capture's numbers are only for information, and aren't settled, since the energy of one of its two charges isn't. At a charge of +3 the defect can capture an electron from the conduction-band bottom, which frees 3.39 eV. The atoms then move, by 3.0 amu^½ Å in mass-weighted distance, and give 1.04 eV to phonons, so the emission peaks at 2.35 eV. Of that relaxation, 0.26 eV is the correction for the cell's size, mostly for the ions' polarisation beyond it. The motion and its forces are only those within the cell. By the forces that set off that motion, the phonons' mean energy is 76 meV, and so the Huang–Rhys factor is 14. That makes the band 0.66 eV wide at half its height in the cold, and 0.70 eV at 300 K. The two states' parabolas cross 1.3 eV up, which is the classical barrier to capture without light. Any error in HSE06's gap passes into these energies. This capture is at the level (+3/+2), 1.01 eV above the valence-band top and 3.39 eV below the conduction-band bottom. That isn't among the levels above, since the state at a charge of +2 misses being stable by 0.09 eV where it comes nearest. In that state, with one unpaired electron and 77% of the atoms' spin on one Bi and five O, it has 6 O at 2.17 to 2.23 Å, where Mg had 6 O at 2.03 to 2.14 Å.", "At a charge of +3, but for the move of the valence-band top to HSE06's, holes are bound hardly more deeply than in the perfect crystal, if at all, and may lie on the host. So that charge isn't counted. Whether a charge more positive than +1 is stable isn't known, since that turns on an energy that this method can't give.", "These numbers aren't settled, and are only for information. With the Fermi level at the valence-band top, the formation energy came out at −3.75 eV at a charge of +3 and −2.74 eV at +2. Counted from the valence-band top, the runs put the level (+3/+1) at 0.92 eV.", "With the Fermi level at the valence-band top, the formation energy is 6.68 eV at a charge of −1. By these runs that charge is never stable, and in a larger cell the defect may not keep it.", "O₂ is taken as no richer than at 1000 K and 1 bar, and all else is at 0 K. With the Fermi level less than 1.91 eV above the valence-band top its energy is below zero, so it would form until it had pushed the Fermi level back.", "The level (+1/0) is probably shallow, since nearly all of its depth is the correction for the cell's size. Only the nearest neighbours are listed, so longer bonds may be left out. In such a compound of Bi and V, HSE06's gap may be too wide as well as too narrow, and the levels' depths err with it. The edges' error also passes into the formation energies of charged states, and of those with a shallow or localised carrier.", "The remaining notes are on the crystal's structure and ground state.", "Learned potentials relaxed some other structures of this formula and put them higher, and DFT didn't calculate them, so one may still be lower.", "The ground state's band edges weren't searched for again with spin–orbit coupling, so its gap with that may be too wide.", "Without spin–orbit coupling, a wide gap in r²SCAN of an oxide of Bi is typically within about 10% of the measured edge of absorption."], "on_the_method": {"known_error": "This sort of defect wasn't checked systematically, but donors' levels deeper than 0.1 eV were 0.4 eV from measured ones on average, and anion vacancies' 0.6 eV; formation energies were 0.5 eV off for Schottky and Frenkel pairs, nearly all in halides, and a like calculation of neutral oxygen vacancies was 0.8 eV off."}}, "run_times": {"this_property": ["Our DFT code, r²SCAN single point (32 atoms, 24 k-points): 20 s on 4 vCPUs (AMD EPYC).", "Our DFT code, HSE06 single point with band energies (32 atoms, 12 k-points, bands at 5 k-points): 3.6 min on 16 vCPUs (AMD EPYC).", "Our DFT code, r²SCAN single point with band energies (32 atoms, 48 k-points, bands at 4 k-points): 12 s on 16 vCPUs (AMD EPYC).", "Our DFT code, r²SCAN DFPT Γ-point phonons, permittivity and Born charges with their ground state (32 atoms, 24 k-points, further k-points of its own for the field's response): 99 s on 16 vCPUs (AMD EPYC).", "pydefect, finite-size charge corrections, 22 runs: 2 to 3 s each on 4 vCPUs, summing to 45 s.", "Its runs, timed or not, include those on the perfect crystal, and any on an element, but not those behind its hull of competing phases."]}}